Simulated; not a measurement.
{"formula": "BaS", "space_group": "Fm-3m", "property": "point defect", "of": {"defect": "S vacancy"}, "method": {"name": "DD-RSH-CAM supercell at one k-point, with the atoms held where r²SCAN+rVV10 left them after a search in PBEsol, and corrected for its size", "program": "VASP 6.6.1, with our DFT code for the band gap and the permittivities, and pydefect 0.10.1 for the correction", "known_error": "Seven anion vacancies' levels were 0.2 eV from measured ones on average."}, "notes": ["Charges from +2 to 0 were calculated, in a supercell of 54 atoms whose images lie 13.6 Å apart. There, at one mean-value k-point, away from Γ, VASP relaxed five defect structures with PBEsol, and then, with r²SCAN+rVV10, the best at each charge that the defect held. A relaxation stops, often at its first step in the second functional, once it is predicted to gain under 4 meV more in the first or 8 meV in the second, and that gain is counted. One that runs out of steps may have up to 50 meV left. The size correction (after Kumagai and Oba) uses a static permittivity of 12.7.", "The remaining notes are on the crystal's structure and ground state.", "The gap in r²SCAN+rVV10 is typically 20 to 30% too narrow, by our tests."], "caution": "Some of these results are doubtful; see the notes after them.", "structure": {"cell": {"a": 6.392}, "sites": [["Ba", "4a", 0, 0, 0], ["S", "4b", 0.5, 0.5, 0.5]], "relaxed_in": "r²SCAN+rVV10", "starting_structure": "a measured one from the Crystallography Open Database"}, "values": {"host_band_gap_eV": 3.89, "stable_charges": [2, 1, 0], "further_charges_may_be_stable": true, "transition_levels": [{"charges": "+2/+1", "above_valence_band_eV": 2.37, "below_conduction_band_eV": 1.52}, {"charges": "+1/0", "above_valence_band_eV": 3.55, "below_conduction_band_eV": 0.34}]}, "ground_state": {"method": "r²SCAN+rVV10", "program": "our DFT code", "energy_above_hull_meV_per_atom": 0, "magnetic_order": "none"}, "notes_on_the_results": {"notes": ["VASP then ran DD-RSH-CAM on three of the defect's structures and on the perfect cell, with the atoms held. Those are the states that were stable in r²SCAN or might become so, and the hybrid hasn't tested any other charge. The valence-band top is the perfect cell's highest level, moved by r²SCAN's step from its k-point to the true top, and the gap of 3.9 eV is DD-RSH-CAM's by our DFT code. DD-RSH-CAM's share of exact exchange falls from 100% at short range to 23% at long range, which is the inverse of the crystal's electronic permittivity, and is half way between at 0.4 Å.", "As the Fermi level rises through the gap, the defect's charge goes from +2 to +1, then 0. (+2/+1) lies 2.37 eV above the valence-band top and 1.52 eV below the conduction-band bottom. (+1/0) lies 3.55 eV above the valence-band top and 0.34 eV below the conduction-band bottom. No negative state was found to be stable in the gap.", "Counting from the valence-band top, the study from r²SCAN+rVV10's energies, in HSE06's gap of 3.1 eV, has (+2/+1) at 1.73 eV; (+1/0) at 3.09 eV. That puts (+2/+1) 1.39 eV and (+1/0) 0.03 eV below HSE06's conduction-band bottom.", "At a charge of +2, its 6 nearest Ba (at first 3.20 Å away) move about 0.2 Å outwards. At a charge of +1, with one unpaired electron and 79% of the atoms' spin on six Ba, its 6 nearest Ba (at first 3.20 Å away) move about 0.05 Å outwards. At a charge of 0, its 6 nearest Ba (at first 3.20 Å away) move by under 0.05 Å on average.", "No run was made at a negative charge, since the search stops where PBEsol shows no level of the defect's own for more electrons, so such a state isn't ruled out."]}, "run_times": {"this_property": ["Our DFT code, r²SCAN DFPT permittivity and Born charges with their ground state (2 atoms, 6×6×6 k-mesh, further k-points of its own for the field's response): 8 s on 4 vCPUs (AMD EPYC).", "Our DFT code, RPA@r²SCAN dielectric matrix at one q-point with its ground state (2 atoms, 2×2×2 k-mesh, 586 empty bands, 150 eV screening cutoff): 8 s on 4 vCPUs (Intel Xeon).", "Our DFT code, DD-RSH-CAM single point (2 atoms, 5×5×5 k-mesh): 6 s on 16 vCPUs (Intel Xeon).", "Our DFT code, DD-RSH-CAM's screened stand-in single point with band energies (2 atoms, 5×5×5 k-mesh, bands at 2 k-points): 10 s on 16 vCPUs (Intel Xeon).", "Our DFT code, r²SCAN single point, 2 runs (2 atoms): 4 s (5×5×5 k-mesh) and 4 s (8×8×8 k-mesh) on 4 vCPUs (AMD EPYC).", "Our DFT code, r²SCAN single point with band energies, 3 runs (2 atoms, 5×5×5 k-mesh): from 3 s (bands at 6 k-points) to 5 s (bands at 47 k-points) on 4 vCPUs (AMD EPYC), summing to 12 s.", "Our DFT code, HSE06 single point with band energies (2 atoms, 5×5×5 k-mesh, bands at 2 k-points): 10 s on 16 vCPUs (Intel Xeon).", "Our DFT code, r²SCAN single point with band energies (2 atoms, 7×7×7 k-mesh, bands at 4 k-points): 4 s on 4 vCPUs (Intel Xeon).", "Our DFT code, r²SCAN DFPT Γ-point phonons, permittivity and Born charges with their ground state (2 atoms, 6×6×6 k-mesh, further k-points of its own for the field's response): 11 s on 4 vCPUs (Intel Xeon).", "pydefect, finite-size charge corrections, 7 runs: 2 to 3 s each on 4 vCPUs, summing to 17 s.", "Its runs, timed or not, include those on the perfect crystal, and the semilocal search for the defect's structures."]}}